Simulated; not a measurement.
{"formula": "YRuSi2", "space_group": "Pnma", "property": "electric field gradients and quadrupole couplings", "method": {"name": "r²SCAN", "program": "dft", "known_error": "In our tests on 74 crystals, 83 quadrupole couplings of various elements lay typically 10% from the measured ones, and within 25% four times in five, though small ones can be far off."}, "notes": ["The gradients are for atoms at rest. Vzz is the tensor's principal value of largest size. A coupling is the size of eQVzz/h, for the isotope's tabulated quadrupole moment Q (Stone, IAEA, INDC(NDS)-0833, 2021). A site's number counts its element's sites in the structure's order."], "caution": "Some of these results are doubtful; see the notes after them.", "values": {"sites": {"Y": {"Vzz_1e21_V_per_m2": -2.02, "asymmetry": 0.39}, "Ru": {"Vzz_1e21_V_per_m2": 3.26, "asymmetry": 0.86, "Vzz_axis": "along b", "isotope": "101Ru", "quadrupole_coupling_size_MHz": 36.3, "highest_NQR_line_MHz": 9.83}, "Si1": {"Vzz_1e21_V_per_m2": 3.63, "asymmetry": 0.49}, "Si2": {"Vzz_1e21_V_per_m2": -0.61, "asymmetry": 0.96}}}, "structure": {"cell": {"a": 7.013, "b": 3.978, "c": 9.952}, "sites": [["Y", "4c", 0.1491, 0.25, 0.1246], ["Ru", "4c", 0.4869, 0.25, 0.8883], ["Si", "4c", 0.1525, 0.25, 0.8166], ["Si", "4c", 0.194, 0.25, 0.425]], "relaxed_in": "r²SCAN", "starting_structure": "a calculated one from the Alexandria database"}, "ground_state": {"method": "r²SCAN", "program": "dft", "energy_above_hull_meV_per_atom": 31, "magnetic_order": "none"}, "notes_on_the_results": {"notes": ["By Löwdin's projections, Ru's d orbitals hold 7.56 electrons, and dxy + dx²−y² − (dxz + dyz)/2 − dz² is −0.04, with z along the axis of Vzz. These counts move charge from anions to cations, so they compare only between sites with like neighbours, and to about 0.03 electron. A positive imbalance makes Vzz more positive, but uneven p orbitals, which aren't counted, often outweigh it.", "At Y, Si1 and Si2, a coarser mesh of k-points may change the gradient by up to a quarter, or by 0.04 × 10²¹ V/m² where it is small.", "Where the asymmetry is near 1, Vzz's sign and axis say little.", "The remaining notes are on the crystal's structure and ground state.", "The crystal lies 31 meV per atom above another structure of this formula, one built by analogy with a form of CeRuSi₂, in space group P2_1/m."]}, "run_times": {"this_property": ["r²SCAN single point with electric field gradients, 2 runs (16 atoms): 15 s (336 k-points) and 27 s (672 k-points) on 16 vCPUs (Intel Xeon).", "r²SCAN single point (16 atoms, 336 k-points): 13 s on 16 vCPUs (Intel Xeon).", "Together these used 15 vCPU-minutes."]}}